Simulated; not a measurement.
{"material": "amorphous SiO₂/largely crystalline HfO₂ with an oxide layer of 50% Lu and 50% Pm", "family": "dipole layers between amorphous silica and largely crystalline hafnia", "design": {"dopant": "Lu", "codopant": "Pm", "share": 50}, "added_cations_1e14_per_cm2": {"Lu": 3.63, "Pm": 3.63}, "method": "Learned potentials made this structure. NEP89 quenched the two films, and PET-MAD relaxed them, and then, with every mass set to 25 u, melted the middle of the stack at 5000 K, held it at 3200 K for 4.5 ps, cooled it to 1400 K in 9 ps and then to 100 K, and relaxed it. r²SCAN in our DFT code at 500 eV (PAW, Γ point, dipole correction) then relaxed it for up to 12 steps, towards 0.12 eV/Å. Atoms tagged 0 stayed where the potentials put them, and those tagged 2 moved as one body. The undoped stacks' and crystalline oxides' values were calculated beforehand in our DFT code, with the same PAW files. A threshold shift is the vacuum step of a blank, which is the same stack with a layer of HfO₂, less this stack's. The learned potential is poor for open 4f shells, so it melted La in place of Pm, and only the DFT relaxation tells the two apart. There Pm is trivalent, with its 4f electrons held in the core, so their levels are left out of the gap.", "check_against_measurements": "This method missed its check: for six elements, differences between mean shifts were 0.32 V off, where 0.25 was allowed and predicting no change gives 0.44. That supports a large change's direction, and not its size. The other quantities are unchecked. No measured shift was compared for Lu. No measured shift was compared for Pm.", "limits": "There is no silicon channel, gate metal or fixed charge, and the layer was put at the interface by hand. The potentials have no explicit long-range electrostatics. PET-MAD's energies favour large dipoles more than r²SCAN's do, so it probably exaggerates differences between layers. The slab's free faces can set its gap. The melt's height is fixed by an assumed volume for each oxide, which the added thickness mostly repeats.", "note": "This is one small glass. Its step scatters from glass to glass by 0.6 to 1.2 V, depending on the layer, so only the mean of many is a prediction. A state's shares are as our DFT code divides it among the atoms, and another division would give other shares.", "caution": "Some of these results are doubtful; see the notes after them.", "zero_of_the_shifts": "The blank only adds HfO₂ to HfO₂, which should shift nothing, yet its vacuum step lies 0.26 ± 0.05 V from that of the stack with no layer, for an unknown cause. So the zero of these shifts is unsure by about that much, and those from the blank were mostly more negative than the measured ones.", "threshold_shift_of_all_cells_V": {"mean": -0.48, "standard_error": 0.073, "cells": 127, "mean_from_the_stack_with_no_layer": -0.215}, "r2SCAN": {"vacuum_step_hafnia_less_silica_eV": -0.189, "slab_gap_eV": 3.152, "highest_filled_state_shares": {"O": 0.93, "Si": 0.01, "Hf": 0.02, "Lu": 0.03, "Pm": 0.01}, "lowest_empty_state_shares": {"O": 0.44, "Si": 0.0, "Hf": 0.55, "Lu": 0.0, "Pm": 0.0}, "threshold_shift_V": -1.226, "largest_force_left_eV_per_angstrom": 0.099, "dopants": {"Lu": {"effective_coordination_number": 5.04, "oxygen_bond_angstrom": 2.193, "share_of_its_oxygens_on_Si": 0.35, "share_of_its_oxygens_on_Hf": 0.53}, "Pm": {"effective_coordination_number": 4.73, "oxygen_bond_angstrom": 2.361, "share_of_its_oxygens_on_Si": 0.33, "share_of_its_oxygens_on_Hf": 0.56}}, "Si_O_Si_bridges": 43, "oxygens_on_one_Si": 10, "O_O_bonds": 0}, "structure_from_the_learned_potentials": {"cell_angstrom": [10.5, 10.5, 29.0], "elements": "O O O O O Si Si O Si Si Si O Si Si O O O Si O Si Si O O Si Si Si O O O O O Si O O O O O O O O Si O O O Si O O O O O O O O Si O O O Si Si O Si Si Si O Si O Si O O O O O Hf O O O Hf O Hf O O O O O O O Hf O O O Hf Hf O O O O Hf O O O O O O Hf Hf O Hf O Hf O O Hf O O Hf Hf O O Hf O Hf O Hf O Hf O Hf O O Hf O Hf O O Hf O O O O O O O Hf Hf O O O Lu Pm O O O O O O Pm Pm Lu O O Lu O Lu Pm", "tags": "10101100000011110010110100110001001100111010000101011100101101001011011021122222121211221221222121211111111222211122211221121112221212122121121111111111111111111111", "positions_angstrom": [[8.954, 5.387, 12.734], [6.463, 9.793, 5.237], [6.043, 5.574, 12.79], [7.145, 3.904, 5.618], [4.61, 4.439, 11.004], [9.413, 0.775, 9.007], [5.062, 9.721, 6.075], [4.737, 3.018, 6.161], [2.286, 0.317, 6.154], [1.471, 7.931, 7.423], [6.609, 5.971, 8.51], [3.157, 4.156, 7.891], [2.066, 3.81, 14.386], [8.736, 3.993, 11.927], [1.295, 8.199, 9.021], [5.0, 1.598, 13.625], [5.326, 6.929, 8.135], [5.747, 4.28, 6.352], [2.655, 3.95, 12.822], [3.699, 2.698, 7.35], [1.338, 9.576, 9.956], [6.393, 10.373, 12.149], [3.79, 0.089, 5.518], [4.844, 0.453, 12.499], [8.681, 3.822, 6.185], [6.807, 9.943, 8.504], [10.294, 10.171, 9.795], [3.582, 6.429, 12.48], [4.597, 8.189, 5.965], [6.177, 4.528, 7.903], [0.676, 4.201, 8.529], [3.496, 1.439, 9.788], [8.748, 3.639, 7.805], [8.982, 10.395, 5.298], [9.13, 2.672, 12.757], [6.729, 5.871, 10.121], [1.889, 9.407, 6.866], [8.011, 6.479, 7.789], [9.779, 2.167, 9.722], [7.789, 0.628, 9.078], [2.157, 4.094, 9.206], [4.516, 2.015, 8.569], [3.848, 9.788, 12.955], [9.978, 0.842, 7.514], [9.97, 1.032, 5.898], [5.452, 10.163, 7.614], [8.366, 7.775, 5.475], [2.404, 2.658, 9.934], [2.732, 6.909, 7.171], [1.324, 8.953, 11.416], [0.962, 0.732, 5.29], [4.386, 1.152, 11.077], [2.532, 0.107, 9.536], [3.251, 4.981, 11.755], [9.45, 2.54, 5.538], [2.49, 1.681, 7.028], [5.656, 7.918, 11.97], [7.912, 9.303, 5.816], [6.726, 8.951, 11.383], [6.404, 9.069, 9.786], [9.066, 6.73, 6.529], [6.139, 4.882, 11.317], [4.341, 6.862, 6.826], [4.889, 5.607, 5.921], [5.089, 6.873, 13.048], [9.337, 5.275, 5.848], [9.751, 3.647, 9.09], [5.175, 7.266, 14.603], [0.046, 7.358, 6.86], [2.243, 5.195, 10.435], [9.445, 4.504, 10.451], [7.828, 9.237, 7.449], [9.639, 9.59, 22.223], [8.311, 0.966, 15.062], [3.994, 4.945, 17.685], [0.252, 0.84, 21.944], [6.971, 7.84, 23.314], [5.819, 2.59, 23.753], [4.38, 2.588, 22.234], [3.011, 9.581, 23.696], [9.366, 9.595, 20.084], [0.567, 6.09, 23.759], [3.874, 6.131, 20.132], [5.82, 6.093, 23.753], [4.344, 2.605, 19.973], [1.804, 2.778, 19.71], [6.972, 4.34, 23.319], [3.01, 6.085, 23.707], [4.434, 9.47, 20.074], [0.253, 4.338, 21.947], [9.637, 2.59, 22.226], [0.075, 9.373, 18.622], [2.974, 0.838, 21.748], [5.5, 4.338, 21.938], [3.011, 2.58, 23.712], [3.134, 10.298, 15.748], [9.638, 6.09, 22.222], [1.241, 7.46, 18.64], [0.568, 2.587, 23.763], [3.957, 0.923, 18.006], [5.744, 10.287, 15.64], [8.442, 8.562, 14.789], [5.693, 2.494, 16.682], [4.433, 1.396, 15.51], [2.399, 6.241, 16.625], [9.1, 7.835, 18.088], [10.21, 6.202, 18.279], [5.501, 7.836, 21.928], [4.382, 6.086, 22.233], [2.977, 7.826, 21.748], [8.258, 2.594, 23.691], [7.864, 4.574, 19.719], [0.618, 10.355, 14.013], [7.073, 2.848, 19.393], [1.72, 7.835, 23.333], [1.718, 4.335, 23.339], [8.227, 4.34, 21.734], [0.341, 7.345, 13.263], [5.856, 1.612, 18.438], [8.227, 0.844, 21.734], [6.968, 0.841, 23.317], [9.445, 5.963, 20.152], [4.492, 8.696, 15.989], [8.259, 9.591, 23.684], [3.274, 4.322, 19.421], [0.016, 2.464, 16.358], [7.801, 9.818, 16.208], [2.975, 4.328, 21.755], [0.569, 9.588, 23.76], [4.384, 9.586, 22.225], [1.472, 4.788, 18.212], [1.72, 0.836, 23.335], [6.371, 8.092, 16.933], [0.255, 7.841, 21.939], [0.462, 2.982, 18.166], [5.82, 9.59, 23.747], [8.259, 6.094, 23.686], [1.844, 9.608, 19.747], [8.23, 7.838, 21.732], [6.822, 5.962, 18.873], [9.346, 4.132, 18.396], [5.498, 0.84, 21.932], [2.74, 0.935, 19.559], [3.137, 8.017, 19.591], [0.343, 6.295, 16.318], [2.671, 7.762, 15.331], [9.867, 10.014, 16.85], [9.118, 3.191, 14.925], [7.217, 8.426, 19.409], [8.282, 8.613, 11.634], [3.762, 7.697, 17.652], [7.192, 3.689, 11.442], [2.553, 2.371, 15.073], [2.845, 4.966, 15.222], [1.04, 0.922, 18.25], [10.112, 7.042, 11.292], [6.124, 5.7, 16.637], [1.084, 0.642, 15.902], [7.054, 0.03, 18.164], [8.121, 5.006, 15.596], [9.42, 6.585, 14.689], [0.485, 4.061, 14.346], [2.004, 8.833, 13.511], [9.034, 0.022, 13.142]]}, "structure_after_r2SCAN": {"cell_angstrom": [10.5, 10.5, 29.0], "elements": "O O O O O Si Si O Si Si Si O Si Si O O O Si O Si Si O O Si Si Si O O O O O Si O O O O O O O O Si O O O Si O O O O O O O O Si O O O Si Si O Si Si Si O Si O Si O O O O O Hf O O O Hf O Hf O O O O O O O Hf O O O Hf Hf O O O O Hf O O O O O O Hf Hf O Hf O Hf O O Hf O O Hf Hf O O Hf O Hf O Hf O Hf O Hf O O Hf O Hf O O Hf O O O O O O O Hf Hf O O O Lu Pm O O O O O O Pm Pm Lu O O Lu O Lu Pm", "tags": "10101100000011110010110100110001001100111010000101011100101101001011011021122222121211221221222121211111111222211122211221121112221212122121121111111111111111111111", "positions_angstrom": [[8.957, 5.614, 12.615], [6.463, 9.793, 5.237], [6.036, 5.581, 12.768], [7.145, 3.904, 5.618], [4.64, 4.494, 10.914], [9.399, 0.823, 9.004], [5.062, 9.721, 6.075], [4.737, 3.018, 6.161], [2.286, 0.317, 6.154], [1.471, 7.931, 7.423], [6.609, 5.971, 8.51], [3.157, 4.156, 7.891], [2.073, 4.108, 14.252], [8.779, 4.181, 11.86], [1.246, 8.222, 9.0], [4.978, 1.797, 13.502], [5.326, 6.929, 8.135], [5.747, 4.28, 6.352], [2.65, 4.123, 12.69], [3.699, 2.698, 7.35], [1.342, 9.634, 9.879], [6.5, 10.504, 12.12], [3.79, 0.089, 5.518], [4.938, 0.542, 12.507], [8.681, 3.822, 6.185], [6.807, 9.943, 8.504], [10.301, 10.229, 9.779], [3.687, 6.57, 12.325], [4.597, 8.189, 5.965], [6.177, 4.528, 7.903], [0.676, 4.201, 8.529], [3.494, 1.458, 9.783], [8.748, 3.639, 7.805], [8.982, 10.395, 5.298], [9.23, 2.885, 12.686], [6.746, 5.926, 10.11], [1.889, 9.407, 6.866], [8.011, 6.479, 7.789], [9.746, 2.217, 9.73], [7.779, 0.66, 9.041], [2.161, 4.12, 9.197], [4.516, 2.015, 8.569], [4.079, 9.799, 13.084], [9.978, 0.842, 7.514], [9.97, 1.032, 5.898], [5.452, 10.163, 7.614], [8.366, 7.775, 5.475], [2.426, 2.698, 9.949], [2.732, 6.909, 7.171], [1.421, 9.02, 11.326], [0.962, 0.732, 5.29], [4.355, 1.066, 11.052], [2.517, 0.158, 9.428], [3.304, 5.122, 11.639], [9.45, 2.54, 5.538], [2.49, 1.681, 7.028], [5.888, 7.977, 12.024], [7.912, 9.303, 5.816], [6.853, 9.066, 11.389], [6.438, 9.097, 9.804], [9.066, 6.73, 6.529], [6.156, 4.92, 11.289], [4.341, 6.862, 6.826], [4.889, 5.607, 5.921], [5.162, 6.939, 13.001], [9.337, 5.275, 5.848], [9.748, 3.692, 9.085], [5.243, 7.341, 14.555], [0.046, 7.358, 6.86], [2.286, 5.302, 10.328], [9.467, 4.646, 10.374], [7.828, 9.237, 7.449], [9.793, 10.077, 21.941], [8.362, 1.303, 14.89], [4.174, 5.334, 17.423], [0.406, 1.327, 21.661], [7.125, 8.326, 23.032], [5.974, 3.077, 23.471], [4.534, 3.075, 21.951], [3.165, 10.068, 23.413], [9.519, 10.035, 19.795], [0.721, 6.577, 23.477], [4.034, 6.582, 19.854], [5.974, 6.58, 23.471], [4.548, 3.043, 19.714], [2.01, 3.172, 19.474], [7.126, 4.827, 23.037], [3.164, 6.572, 23.425], [4.526, 10.016, 19.778], [0.407, 4.825, 21.664], [9.791, 3.077, 21.944], [0.251, 9.791, 18.364], [3.128, 1.325, 21.466], [5.654, 4.825, 21.655], [3.165, 3.067, 23.43], [3.199, 10.633, 15.63], [9.792, 6.577, 21.94], [1.436, 7.865, 18.398], [0.722, 3.074, 23.481], [4.121, 1.434, 17.7], [5.833, 10.655, 15.487], [8.561, 8.971, 14.572], [5.936, 2.83, 16.47], [4.508, 1.744, 15.461], [2.557, 6.579, 16.41], [9.279, 8.232, 17.803], [10.41, 6.613, 18.067], [5.655, 8.323, 21.646], [4.537, 6.573, 21.95], [3.131, 8.313, 21.465], [8.413, 3.081, 23.409], [8.009, 5.037, 19.466], [0.692, 10.676, 13.795], [7.233, 3.322, 19.107], [1.874, 8.322, 23.05], [1.872, 4.822, 23.057], [8.382, 4.827, 21.452], [0.409, 7.553, 13.196], [6.051, 2.01, 18.241], [8.381, 1.331, 21.452], [7.122, 1.328, 23.034], [9.542, 6.495, 19.895], [4.598, 9.049, 15.691], [8.413, 10.078, 23.402], [3.45, 4.738, 19.174], [0.031, 2.806, 16.231], [7.895, 10.171, 16.05], [3.129, 4.815, 21.473], [0.723, 10.075, 23.478], [4.538, 10.073, 21.943], [1.66, 5.188, 17.988], [1.874, 1.323, 23.052], [6.551, 8.486, 16.675], [0.41, 8.328, 21.656], [0.642, 3.374, 17.967], [5.974, 10.077, 23.464], [8.414, 6.581, 23.404], [1.988, 10.019, 19.502], [8.384, 8.325, 21.449], [6.961, 6.452, 18.68], [9.574, 4.546, 18.278], [5.652, 1.327, 21.649], [2.932, 1.319, 19.293], [3.309, 8.461, 19.311], [0.478, 6.654, 16.117], [2.77, 8.086, 15.122], [9.987, 10.421, 16.628], [9.111, 3.493, 14.843], [7.516, 8.799, 19.158], [8.439, 8.812, 11.553], [3.945, 8.084, 17.389], [7.25, 3.766, 11.393], [2.598, 2.717, 14.996], [2.877, 5.296, 15.0], [1.231, 1.308, 18.006], [10.144, 7.215, 11.272], [6.239, 6.177, 16.507], [1.171, 1.035, 15.673], [7.211, 0.378, 18.0], [8.182, 5.385, 15.542], [9.465, 6.924, 14.606], [0.495, 4.352, 14.221], [2.019, 9.081, 13.396], [9.086, 0.285, 13.065]]}, "notes_on_the_results": {"known_limit": "Where our DFT code holds a lanthanide's 4f shell in the core, it uses pslibrary's PAW files with an added f projector. That projector was set by agreement with VASP, so a repeat in VASP isn't wholly independent. "}, "run_times": ["melt and quench of 2 cells with the learned potential PET-MAD, 64 runs (164 atoms): 2,799 to 5,466 s each on 4 vCPUs (AMD EPYC, Intel Xeon).", "r²SCAN relaxation in our DFT code, 128 runs (164 atoms): 192 to 1,588 s each on 16 vCPUs (AMD EPYC, Intel Xeon).", "HSE06 single point in our DFT code, 4 runs (164 atoms): 889 to 1,066 s each on 16 vCPUs (Intel Xeon)."]}